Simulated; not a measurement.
{"formula": "Tl4USe4", "space_group": "C2/m", "property": "electric field gradients and quadrupole couplings", "method": {"name": "r²SCAN+rVV10", "program": "dft", "known_error": "In our tests on 74 crystals, none a known magnet or with a U, 83 quadrupole couplings lay typically 10% from the measured ones, but small ones can be far off, and in four salts with nearly degenerate d orbitals Fe's Mössbauer splittings were mostly 1.6 to 3 times too large."}, "notes": ["The gradients are for atoms at rest. Vzz is the tensor's principal value of largest size. A site's number counts its element's sites in the structure's order.", "Spin–orbit coupling is left out, which can move the gradients at and beside Tl and U. In our tests it moved some heavy elements' by next to nothing, and Bi's in Bi₂Se₃ by over half.", "We haven't compared a gradient at Tl1 and Tl2 with measurement, so the known error doesn't cover it.", "The gradients are those of the magnetic state, whose order, uneven filling of the orbitals or slight distortion can give a site a gradient or an asymmetry that the structure's symmetry forbids. Where it makes a site's atoms differ, the largest is given.", "The remaining notes are on the crystal's structure and ground state.", "A partly filled 5f shell has several states in r²SCAN, and a calculation can end in one that is up to 0.1 eV per atom above the lowest, with another gap and another ranking of the magnetic orders.", "The ground state's moments on uranium are the spins alone, without the orbital moments that spin–orbit coupling brings. The real moments on uranium, and their order, may be quite different, or they may vanish.", "r²SCAN puts the filled 5f levels of uranium too high and the empty ones too low, so the real gap may be much wider than r²SCAN's. The ground state leaves out spin–orbit coupling, which may narrow or close its gap.", "r²SCAN+rVV10 can choose the wrong magnetic order, or give one to a crystal that really has none."], "caution": "The crystal's structure or ground state is in some doubt; see the notes after the results.", "values": {"sites": {"Tl1": {"Vzz_1e21_V_per_m2": -9.68, "asymmetry": 0.43}, "Tl2": {"Vzz_1e21_V_per_m2": -9.7, "asymmetry": 0.79}, "U": {"Vzz_1e21_V_per_m2": null}, "Se1": {"Vzz_1e21_V_per_m2": -8.56, "asymmetry": 0.2, "Vzz_axis": "towards a neighbouring U"}, "Se2": {"Vzz_1e21_V_per_m2": 9.22, "asymmetry": 0.23, "Vzz_axis": "towards a neighbouring Tl"}}}, "structure": {"cell": {"a": 14.103, "b": 4.273, "c": 10.572, "beta": 120.98}, "sites": [["Tl", "4i", 0.1875, 0, 0.76], ["Tl", "4i", 0.4211, 0, 0.5994], ["U", "2a", 0, 0, 0], ["Se", "4i", 0.1715, 0, 0.2955], ["Se", "4i", 0.3923, 0, 0.0603]], "relaxed_in": "r²SCAN+rVV10", "starting_structure": "a calculated one from the Alexandria database"}, "ground_state": {"method": "r²SCAN+rVV10", "program": "dft", "energy_above_hull_meV_per_atom": 0, "magnetic_order": "ferromagnetic", "kind_of_order_is_decided_in_this_method": false}, "notes_on_the_results": {"notes": ["In 10²¹ V/m², Vzz comes out as +7.42 (asymmetry 0.26) at U. That isn't given as a value, since the f shell may be partly filled, and this calculation can't be relied on for which of its orbitals are filled.", "By Löwdin's projections, Se1's p orbital along the axis of Vzz holds 1.52 electrons, and the two across it 1.48 each on average; Se2's p orbital along the axis of Vzz holds 1.44 electrons, and the two across it 1.52 each on average. These counts move charge from anions to cations, so they compare only between sites with like neighbours, and to about 0.03 electron. In our tests an imbalance of under 0.2 electron followed the gradient poorly.", "The remaining notes are on the crystal's structure and ground state.", "The magnetic order is undecided, since the lowest states are too close to rank with confidence."]}, "run_times": {"this_property": ["r²SCAN+rVV10 single point with electric field gradients (9 atoms, 160 k-points, spin-polarised): 3.5 min on 16 vCPUs (AMD EPYC).", "r²SCAN+rVV10 single point (9 atoms, 160 k-points, spin-polarised): 5.1 min on 16 vCPUs (Intel Xeon).", "Together these used 2.3 vCPU-hours."]}}